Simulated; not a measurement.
{"formula": "Rb2Ni2PdS4", "space_group": "Fmmm", "property": "Bader charges", "method": {"name": "r²SCAN, with Bader's analysis of the density", "program": "our DFT code", "known_error": "In our tests on over 100 crystals, our DFT code's and VASP's mean charges of an element differed by 0.01 e in the median, and by about 0.3 e at most, in perchlorates, where our DFT code's match a calculation with all the electrons."}, "notes": ["A Bader charge is not an oxidation state: in a salt it's usually smaller, and in an alloy it also counts how the atoms share the space.", "Our own script averages the atoms' charges, and gives any maximum of the density on a bond between two like atoms of a non-metal or metalloid to those atoms.", "The remaining notes are on the crystal's structure and ground state.", "The gap in r²SCAN is typically 20 to 30% too narrow, by our tests."], "structure": {"cell": {"a": 5.888, "b": 10.395, "c": 13.619}, "sites": [["Rb", "8i", 0, 0, 0.3392], ["Ni", "8e", 0.25, 0.25, 0], ["Pd", "4a", 0, 0, 0], ["S", "16m", 0, 0.1766, 0.1074]], "relaxed_in": "r²SCAN", "starting_structure": "a calculated one from the Open Quantum Materials Database"}, "values": {"mean_charges_e": {"Rb": 0.83, "Ni": 0.5, "Pd": 0.21, "S": -0.72}, "mean_basin_volumes_Å3": {"Rb": 27.6, "Ni": 13.6, "Pd": 19.6, "S": 26.6}}, "ground_state": {"method": "r²SCAN", "program": "our DFT code", "energy_above_hull_meV_per_atom": 9, "magnetic_order": "none"}, "run_times": {"this_property": ["Our DFT code, r²SCAN single point with Bader charges (9 atoms, 240 k-points): 29 s on 4 vCPUs (AMD EPYC)."]}}